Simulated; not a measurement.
{"material": "amorphous Y₀.₆B₀.₄O₀.₉₁N₀.₃₉ on GaN", "family": "amorphous insulators on GaN and silicon carbide", "design": {"channel": "GaN", "host": "Y", "guest": "B", "share": 0.4, "nitrogen": 0.3}, "what": "one periodic stack of amorphous Y₀.₆B₀.₄O₀.₉₁N₀.₃₉ and GaN(0001), with two interfaces", "formula": "Ga120Y30B20H18N142O51", "method": "Quenched from the melt with the learned potential PET-MAD, and partly relaxed in r²SCAN with the channel's inner planes held. The barriers use this stack's line-up, HSE06 edges for the channel, and dielectric-dependent PBE0 edges for the vibrating glass. The channel is two mirrored halves, whose backs are capped with hydrogen and face each other across a gap.", "check_against_measurements": {"summary": "Barriers for holes were compared with 18 photoemission values from three groups, mostly of simple oxides on GaN. A change of insulator within one group's values was 0.63 eV off, against 1.03 eV for predicting no change, but among the metal oxides alone it was hardly better than predicting no change. Barriers for electrons failed the same check (1.6 eV off, no better than no change), and oxynitrides, the interface's own dipole and the other properties are unchecked.", "properties": {"barrier for holes": {"bar": "missed, with an error in a change of 0.63 eV, where 0.5 was allowed and predicting no change gives 1.03", "least_change_taken_as_resolved": "0.65 eV"}}, "failed": {"barrier for electrons": "an error in a change of 1.63 eV, against a bar of 0.50 and 1.60 for predicting no change"}}, "known_limit": "Against 12 measured cases on GaN and SiC, ten of this method's conduction edges were within about 0.8 eV, as often high as low. MgO's was about 3 eV too low, and that of an oxide of Al and Ti 1.5 eV too high. So a change in the barrier for electrons between insulators was no better than predicting none.", "caveats": ["By our own rule, a cell is partly crystallised if its cations' strongest Bragg peak is over half a perfect crystal's. Glassy ones have 0.15 to 0.4 of it, and some lie between.", "The hybrid's gaps of these glasses can miss those of real films by about 2 eV either way. Silica's is 9.9 eV against a measured 8.9 (Afanas'ev and Stesmans, 2000), and MgO's barriers on GaN are 2.3 eV for holes and 0.1 for electrons, against a measured 1.2 and 2.8 (Supardan and colleagues, 2019)."], "quench_ps": 13.8, "partly_crystallised": false, "strongest_bragg_peak_of_the_cations": 0.215, "barriers_ev": {"electrons": 2.195, "holes": -0.484}, "r2scan_gap_at_one_k_point_ev": 1.073, "largest_force_left_ev_angstrom": 0.529, "structure_from_learned_potential": {"lattice_angstrom": [[9.567, 5.524, 0.0], [-9.567, 5.524, 0.0], [0.0, 0.0, 46.748]], "sites_fractional": [["Ga", 0.0002, 0.4986, 0.5948], ["Ga", 0.1556, 0.8235, 0.5988], ["Ga", 0.0004, 0.0029, 0.5989], ["Ga", 0.1685, 0.3307, 0.6018], ["Ga", 0.3359, 0.6619, 0.6026], ["Ga", 0.3281, 0.1614, 0.5999], ["Ga", 0.5052, 0.4978, 0.5993], ["Ga", 0.6694, 0.8371, 0.603], ["Ga", 0.4916, 0.9987, 0.6001], ["Ga", 0.6665, 0.3291, 0.5981], ["Ga", 0.8286, 0.6631, 0.5974], ["Ga", 0.8342, 0.1685, 0.6006], ["N", 0.172, 0.6664, 0.5859], ["N", 0.3217, 0.9926, 0.5863], ["N", 0.1657, 0.166, 0.5852], ["N", 0.3362, 0.4964, 0.5874], ["N", 0.501, 0.8336, 0.5887], ["N", 0.4971, 0.327, 0.5865], ["N", 0.665, 0.6697, 0.5866], ["N", 0.8326, 0.0009, 0.5873], ["N", 0.6644, 0.1626, 0.5863], ["N", 0.8304, 0.4971, 0.584], ["N", 0.994, 0.8325, 0.5858], ["N", 0.0032, 0.3319, 0.5862], ["Ga", 0.1691, 0.6677, 0.5441], ["Ga", 0.3319, 0.9994, 0.5444], ["Ga", 0.1668, 0.1671, 0.5441], ["Ga", 0.3331, 0.4993, 0.5451], ["Ga", 0.5004, 0.8331, 0.5457], ["Ga", 0.4991, 0.3322, 0.5443], ["Ga", 0.6661, 0.6678, 0.5444], ["Ga", 0.8327, 0.9998, 0.5449], ["Ga", 0.6666, 0.166, 0.5444], ["Ga", 0.8324, 0.4994, 0.5429], ["Ga", 0.9996, 0.8339, 0.5439], ["Ga", 0.0008, 0.3319, 0.5443], ["N", 0.0, 0.5, 0.5309], ["N", 0.1667, 0.8333, 0.5309], ["N", 0.0, 0.0, 0.5309], ["N", 0.1667, 0.3333, 0.5309], ["N", 0.3333, 0.6667, 0.5309], ["N", 0.3333, 0.1667, 0.5309], ["N", 0.5, 0.5, 0.5309], ["N", 0.6667, 0.8333, 0.5309], ["N", 0.5, 0.0, 0.5309], ["N", 0.6667, 0.3333, 0.5309], ["N", 0.8333, 0.6667, 0.5309], ["N", 0.8333, 0.1667, 0.5309], ["Ga", 0.0, 0.5, 0.4891], ["Ga", 0.1667, 0.8333, 0.4891], ["Ga", 0.0, 0.0, 0.4891], ["Ga", 0.1667, 0.3333, 0.4891], ["Ga", 0.3333, 0.6667, 0.4891], ["Ga", 0.3333, 0.1667, 0.4891], ["Ga", 0.5, 0.5, 0.4891], ["Ga", 0.6667, 0.8333, 0.4891], ["Ga", 0.5, 0.0, 0.4891], ["Ga", 0.6667, 0.3333, 0.4891], ["Ga", 0.8333, 0.6667, 0.4891], ["Ga", 0.8333, 0.1667, 0.4891], ["N", 0.1667, 0.6667, 0.4754], ["N", 0.3333, 1.0, 0.4754], ["N", 0.1667, 0.1667, 0.4754], ["N", 0.3333, 0.5, 0.4754], ["N", 0.5, 0.8333, 0.4754], ["N", 0.5, 0.3333, 0.4754], ["N", 0.6667, 0.6667, 0.4754], ["N", 0.8333, 1.0, 0.4754], ["N", 0.6667, 0.1667, 0.4754], ["N", 0.8333, 0.5, 0.4754], ["N", 0.0, 0.8333, 0.4754], ["N", 1.0, 0.3333, 0.4754], ["Ga", 0.1667, 0.6667, 0.4335], ["Ga", 0.3333, 1.0, 0.4335], ["Ga", 0.1667, 0.1667, 0.4335], ["Ga", 0.3333, 0.5, 0.4335], ["Ga", 0.5, 0.8333, 0.4335], ["Ga", 0.5, 0.3333, 0.4335], ["Ga", 0.6667, 0.6667, 0.4335], ["Ga", 0.8333, 1.0, 0.4335], ["Ga", 0.6667, 0.1667, 0.4335], ["Ga", 0.8333, 0.5, 0.4335], ["Ga", 0.0, 0.8333, 0.4335], ["Ga", 1.0, 0.3333, 0.4335], ["N", 0.0, 0.5, 0.4198], ["N", 0.1667, 0.8333, 0.4198], ["N", 0.0, 0.0, 0.4198], ["N", 0.1667, 0.3333, 0.4198], ["N", 0.3333, 0.6667, 0.4198], ["N", 0.3333, 0.1667, 0.4198], ["N", 0.5, 0.5, 0.4198], ["N", 0.6667, 0.8333, 0.4198], ["N", 0.5, 0.0, 0.4198], ["N", 0.6667, 0.3333, 0.4198], ["N", 0.8333, 0.6667, 0.4198], ["N", 0.8333, 0.1667, 0.4198], ["Ga", 0.0, 0.5, 0.378], ["Ga", 0.1667, 0.8333, 0.378], ["Ga", 0.0, 0.0, 0.378], ["Ga", 0.1667, 0.3333, 0.378], ["Ga", 0.3333, 0.6667, 0.378], ["Ga", 0.3333, 0.1667, 0.378], ["Ga", 0.5, 0.5, 0.378], ["Ga", 0.6667, 0.8333, 0.378], ["Ga", 0.5, 0.0, 0.378], ["Ga", 0.6667, 0.3333, 0.378], ["Ga", 0.8333, 0.6667, 0.378], ["Ga", 0.8333, 0.1667, 0.378], ["N", 0.1667, 0.6667, 0.3643], ["N", 0.3333, 1.0, 0.3643], ["N", 0.1667, 0.1667, 0.3643], ["N", 0.3333, 0.5, 0.3643], ["N", 0.5, 0.8333, 0.3643], ["N", 0.5, 0.3333, 0.3643], ["N", 0.6667, 0.6667, 0.3643], ["N", 0.8333, 1.0, 0.3643], ["N", 0.6667, 0.1667, 0.3643], ["N", 0.8333, 0.5, 0.3643], ["N", 0.0, 0.8333, 0.3643], ["N", 1.0, 0.3333, 0.3643], ["H", 0.3333, 1.0, 0.3424], ["H", 0.1667, 0.1667, 0.3424], ["H", 0.3333, 0.5, 0.3424], ["H", 0.5, 0.8333, 0.3424], ["H", 0.6667, 0.6667, 0.3424], ["H", 0.6667, 0.1667, 0.3424], ["H", 0.8333, 0.5, 0.3424], ["H", 0.0, 0.8333, 0.3424], ["H", 1.0, 0.3333, 0.3424], ["Ga", 0.003, 0.5063, 0.9982], ["Ga", 0.1714, 0.8353, 0.0027], ["Ga", 0.0023, 0.0015, 0.0084], ["Ga", 0.1658, 0.3347, 0.9967], ["Ga", 0.334, 0.6709, 0.0048], ["Ga", 0.3334, 0.1677, 0.9976], ["Ga", 0.4992, 0.4997, 0.9982], ["Ga", 0.6732, 0.8419, 0.9993], ["Ga", 0.4974, 0.9959, 0.0001], ["Ga", 0.6653, 0.3302, 0.9952], ["Ga", 0.8314, 0.6697, 0.9945], ["Ga", 0.8326, 0.1703, 0.0045], ["N", 0.164, 0.6668, 0.0159], ["N", 0.3357, 0.0054, 0.0141], ["N", 0.1687, 0.1702, 0.0137], ["N", 0.3321, 0.4997, 0.0135], ["N", 0.5074, 0.8378, 0.0147], ["N", 0.5017, 0.3333, 0.0126], ["N", 0.6669, 0.6707, 0.0115], ["N", 0.8366, 0.0033, 0.0158], ["N", 0.6616, 0.1658, 0.0137], ["N", 0.8308, 0.5016, 0.0111], ["N", 0.9992, 0.8317, 0.0131], ["N", 0.0037, 0.3384, 0.013], ["Ga", 0.1652, 0.6655, 0.0567], ["Ga", 0.3344, 0.002, 0.0557], ["Ga", 0.1699, 0.1699, 0.056], ["Ga", 0.3337, 0.499, 0.0553], ["Ga", 0.502, 0.8349, 0.0562], ["Ga", 0.5013, 0.3335, 0.0543], ["Ga", 0.6667, 0.6665, 0.0542], ["Ga", 0.8319, 0.9997, 0.0574], ["Ga", 0.6645, 0.1675, 0.0555], ["Ga", 0.8322, 0.4997, 0.0536], ["Ga", 0.9989, 0.8299, 0.0561], ["Ga", 0.0026, 0.336, 0.0552], ["N", 0.0, 0.5, 0.0692], ["N", 0.1667, 0.8333, 0.0692], ["N", 0.0, 0.0, 0.0692], ["N", 0.1667, 0.3333, 0.0692], ["N", 0.3333, 0.6667, 0.0692], ["N", 0.3333, 0.1667, 0.0692], ["N", 0.5, 0.5, 0.0692], ["N", 0.6667, 0.8333, 0.0692], ["N", 0.5, 0.0, 0.0692], ["N", 0.6667, 0.3333, 0.0692], ["N", 0.8333, 0.6667, 0.0692], ["N", 0.8333, 0.1667, 0.0692], ["Ga", 0.0, 0.5, 0.1111], ["Ga", 0.1667, 0.8333, 0.1111], ["Ga", 0.0, 0.0, 0.1111], ["Ga", 0.1667, 0.3333, 0.1111], ["Ga", 0.3333, 0.6667, 0.1111], ["Ga", 0.3333, 0.1667, 0.1111], ["Ga", 0.5, 0.5, 0.1111], ["Ga", 0.6667, 0.8333, 0.1111], ["Ga", 0.5, 0.0, 0.1111], ["Ga", 0.6667, 0.3333, 0.1111], ["Ga", 0.8333, 0.6667, 0.1111], ["Ga", 0.8333, 0.1667, 0.1111], ["N", 0.1667, 0.6667, 0.1248], ["N", 0.3333, 1.0, 0.1248], ["N", 0.1667, 0.1667, 0.1248], ["N", 0.3333, 0.5, 0.1248], ["N", 0.5, 0.8333, 0.1248], ["N", 0.5, 0.3333, 0.1248], ["N", 0.6667, 0.6667, 0.1248], ["N", 0.8333, 1.0, 0.1248], ["N", 0.6667, 0.1667, 0.1248], ["N", 0.8333, 0.5, 0.1248], ["N", 0.0, 0.8333, 0.1248], ["N", 1.0, 0.3333, 0.1248], ["Ga", 0.1667, 0.6667, 0.1667], ["Ga", 0.3333, 1.0, 0.1667], ["Ga", 0.1667, 0.1667, 0.1667], ["Ga", 0.3333, 0.5, 0.1667], ["Ga", 0.5, 0.8333, 0.1667], ["Ga", 0.5, 0.3333, 0.1667], ["Ga", 0.6667, 0.6667, 0.1667], ["Ga", 0.8333, 1.0, 0.1667], ["Ga", 0.6667, 0.1667, 0.1667], ["Ga", 0.8333, 0.5, 0.1667], ["Ga", 0.0, 0.8333, 0.1667], ["Ga", 1.0, 0.3333, 0.1667], ["N", 0.0, 0.5, 0.1804], ["N", 0.1667, 0.8333, 0.1804], ["N", 0.0, 0.0, 0.1804], ["N", 0.1667, 0.3333, 0.1804], ["N", 0.3333, 0.6667, 0.1804], ["N", 0.3333, 0.1667, 0.1804], ["N", 0.5, 0.5, 0.1804], ["N", 0.6667, 0.8333, 0.1804], ["N", 0.5, 0.0, 0.1804], ["N", 0.6667, 0.3333, 0.1804], ["N", 0.8333, 0.6667, 0.1804], ["N", 0.8333, 0.1667, 0.1804], ["Ga", 0.0, 0.5, 0.2222], ["Ga", 0.1667, 0.8333, 0.2222], ["Ga", 0.0, 0.0, 0.2222], ["Ga", 0.1667, 0.3333, 0.2222], ["Ga", 0.3333, 0.6667, 0.2222], ["Ga", 0.3333, 0.1667, 0.2222], ["Ga", 0.5, 0.5, 0.2222], ["Ga", 0.6667, 0.8333, 0.2222], ["Ga", 0.5, 0.0, 0.2222], ["Ga", 0.6667, 0.3333, 0.2222], ["Ga", 0.8333, 0.6667, 0.2222], ["Ga", 0.8333, 0.1667, 0.2222], ["N", 0.1667, 0.6667, 0.2359], ["N", 0.3333, 1.0, 0.2359], ["N", 0.1667, 0.1667, 0.2359], ["N", 0.3333, 0.5, 0.2359], ["N", 0.5, 0.8333, 0.2359], ["N", 0.5, 0.3333, 0.2359], ["N", 0.6667, 0.6667, 0.2359], ["N", 0.8333, 1.0, 0.2359], ["N", 0.6667, 0.1667, 0.2359], ["N", 0.8333, 0.5, 0.2359], ["N", 0.0, 0.8333, 0.2359], ["N", 1.0, 0.3333, 0.2359], ["H", 0.3333, 1.0, 0.2577], ["H", 0.1667, 0.1667, 0.2577], ["H", 0.3333, 0.5, 0.2577], ["H", 0.5, 0.8333, 0.2577], ["H", 0.6667, 0.6667, 0.2577], ["H", 0.6667, 0.1667, 0.2577], ["H", 0.8333, 0.5, 0.2577], ["H", 0.0, 0.8333, 0.2577], ["H", 1.0, 0.3333, 0.2577], ["O", 0.7944, 0.2534, 0.8887], ["O", 0.8357, 0.1971, 0.6391], ["Y", 0.2806, 0.7612, 0.8203], ["O", 0.7796, 0.1249, 0.8333], ["N", 0.7055, 0.0718, 0.7399], ["Y", 0.9054, 0.1442, 0.8764], ["B", 0.3168, 0.9895, 0.87], ["O", 0.8701, 0.6555, 0.8526], ["N", 0.4143, 0.4036, 0.7569], ["O", 0.1265, 0.2296, 0.8825], ["Y", 0.4034, 0.7969, 0.8838], ["N", 0.7199, 0.793, 0.6928], ["O", 0.2172, 0.0773, 0.703], ["N", 0.2236, 0.9085, 0.8507], ["Y", 0.0632, 0.4794, 0.7765], ["Y", 0.1202, 0.1332, 0.9234], ["B", 0.815, 0.0463, 0.9506], ["B", 0.6859, 0.4892, 0.6413], ["O", 0.7312, 0.9088, 0.961], ["O", 0.2804, 0.1534, 0.6397], ["O", 0.9348, 0.5167, 0.6877], ["O", 0.5145, 0.9127, 0.843], ["O", 0.8213, 0.7356, 0.7685], ["O", 0.2022, 0.8335, 0.9641], ["O", 0.9418, 0.4858, 0.7374], ["N", 0.4252, 0.0602, 0.8881], ["B", 0.6052, 0.6897, 0.7122], ["N", 0.4326, 0.8415, 0.7784], ["Y", 0.6848, 0.8581, 0.8353], ["N", 0.8277, 0.2799, 0.7028], ["Y", 0.2534, 0.4388, 0.8522], ["N", 0.8262, 0.6174, 0.6393], ["Y", 0.8112, 0.9194, 0.7425], ["O", 0.467, 0.0348, 0.6369], ["B", 0.6802, 0.8617, 0.6707], ["N", 0.1637, 0.2966, 0.6426], ["Y", 0.181, 0.1824, 0.7447], ["O", 0.2875, 0.7783, 0.9234], ["O", 0.5651, 0.4997, 0.6389], ["Y", 0.0032, 0.3678, 0.6634], ["O", 0.5443, 0.17, 0.8084], ["B", 0.5163, 0.626, 0.891], ["O", 0.1028, 0.7004, 0.7919], ["Y", 0.9975, 0.8725, 0.8589], ["B", 0.3316, 0.7164, 0.6619], ["B", 0.1054, 0.9516, 0.7113], ["N", 0.9423, 0.9358, 0.8174], ["Y", 0.3014, 0.9898, 0.6708], ["N", 0.5235, 0.5451, 0.7079], ["O", 0.0768, 0.7682, 0.6373], ["Y", 0.4906, 0.9114, 0.7178], ["O", 0.9933, 0.337, 0.8417], ["O", 0.822, 0.1575, 0.9653], ["Y", 0.0679, 0.8827, 0.7808], ["Y", 0.8986, 0.4814, 0.8652], ["O", 0.5235, 0.6725, 0.8611], ["O", 0.0787, 0.8378, 0.6924], ["O", 0.6255, 0.9443, 0.6767], ["O", 0.9809, 0.0821, 0.7737], ["B", 0.8944, 0.4292, 0.7111], ["O", 0.4884, 0.0824, 0.6962], ["N", 0.3449, 0.6358, 0.6423], ["O", 0.6305, 0.5934, 0.8958], ["Y", 0.424, 0.2714, 0.7959], ["B", 0.8878, 0.2542, 0.8226], ["Y", 0.6004, 0.1556, 0.8538], ["B", 0.7316, 0.6956, 0.7887], ["Y", 0.431, 0.6078, 0.7757], ["O", 0.2784, 0.8578, 0.7411], ["N", 0.0185, 0.9383, 0.734], ["N", 0.6607, 0.304, 0.9536], ["N", 0.314, 0.7869, 0.6826], ["O", 0.9933, 0.5227, 0.6345], ["N", 0.8909, 0.0728, 0.9247], ["Y", 0.6248, 0.5327, 0.8486], ["Y", 0.7847, 0.8309, 0.9194], ["O", 0.032, 0.0301, 0.6402], ["O", 0.247, 0.0932, 0.7796], ["O", 0.7182, 0.8458, 0.6424], ["N", 0.3226, 0.1872, 0.9558], ["O", 0.7546, 0.9467, 0.7905], ["Y", 0.3356, 0.5524, 0.9377], ["B", 0.3195, 0.8151, 0.9534], ["O", 0.3731, 0.5055, 0.8944], ["N", 0.8331, 0.69, 0.9541], ["O", 0.159, 0.4784, 0.6976], ["O", 0.109, 0.3518, 0.743], ["B", 0.1828, 0.3998, 0.718], ["N", 0.283, 0.3587, 0.7099], ["Y", 0.9012, 0.8216, 0.6656], ["O", 0.5354, 0.7362, 0.9116], ["B", 0.9675, 0.6307, 0.6394], ["O", 0.2299, 0.6318, 0.8609], ["O", 0.8749, 0.2905, 0.7957], ["O", 0.815, 0.9123, 0.8733], ["B", 0.1575, 0.1632, 0.6426], ["O", 0.2577, 0.6404, 0.7499], ["O", 0.023, 0.8972, 0.9093], ["B", 0.4164, 0.438, 0.727], ["Y", 0.1295, 0.6707, 0.713], ["Y", 0.6699, 0.4979, 0.9342], ["O", 0.3339, 0.7033, 0.9664], ["Y", 0.6474, 0.1547, 0.6641], ["B", 0.7722, 0.1803, 0.7233], ["O", 0.0134, 0.5148, 0.9588], ["N", 0.4662, 0.4632, 0.9578], ["O", 0.8807, 0.5226, 0.9095], ["O", 0.686, 0.3767, 0.8517], ["B", 0.9033, 0.9993, 0.796], ["Y", 0.0318, 0.7139, 0.9331], ["B", 0.3347, 0.3269, 0.9569], ["Y", 0.6332, 0.0598, 0.7875], ["B", 0.3166, 0.7823, 0.7594], ["O", 0.4542, 0.9521, 0.9602], ["Y", 0.3777, 0.4673, 0.6685], ["Y", 0.4648, 0.1208, 0.9357], ["N", 0.6263, 0.6526, 0.8065], ["Y", 0.8592, 0.3318, 0.9343], ["O", 0.6732, 0.3589, 0.6391], ["O", 0.4038, 0.3813, 0.8326], ["O", 0.2549, 0.5415, 0.8058], ["O", 0.5785, 0.7547, 0.7358], ["N", 0.2003, 0.3287, 0.9562]]}, "structure_after_r2scan": {"lattice_angstrom": [[9.567, 5.524, 0.0], [-9.567, 5.524, 0.0], [0.0, 0.0, 46.748]], "sites_fractional": [["Ga", 0.0012, 0.5003, 0.5956], ["Ga", 0.1578, 0.8247, 0.5994], ["Ga", 0.0013, 0.0031, 0.5998], ["Ga", 0.1712, 0.3319, 0.6021], ["Ga", 0.3373, 0.6626, 0.6025], ["Ga", 0.33, 0.1622, 0.6007], ["Ga", 0.5073, 0.4994, 0.6001], ["Ga", 0.6711, 0.8385, 0.6028], ["Ga", 0.4946, 0.0008, 0.6005], ["Ga", 0.6686, 0.3315, 0.5989], ["Ga", 0.8311, 0.6667, 0.599], ["Ga", 0.8374, 0.1705, 0.601], ["N", 0.1733, 0.6674, 0.5858], ["N", 0.3238, 0.994, 0.5865], ["N", 0.1673, 0.1661, 0.5855], ["N", 0.3387, 0.4975, 0.5873], ["N", 0.5025, 0.8351, 0.5885], ["N", 0.4986, 0.3281, 0.5869], ["N", 0.6672, 0.6706, 0.5867], ["N", 0.835, 0.003, 0.5872], ["N", 0.6672, 0.1655, 0.5865], ["N", 0.8318, 0.4999, 0.5845], ["N", 0.9958, 0.8338, 0.5861], ["N", 0.006, 0.3347, 0.5863], ["Ga", 0.1691, 0.6679, 0.5443], ["Ga", 0.3318, 0.9994, 0.5448], ["Ga", 0.1668, 0.167, 0.5446], ["Ga", 0.3336, 0.4993, 0.5454], ["Ga", 0.5005, 0.8334, 0.5459], ["Ga", 0.4992, 0.3323, 0.5448], ["Ga", 0.6665, 0.6677, 0.5449], ["Ga", 0.8333, 0.0003, 0.5452], ["Ga", 0.667, 0.1664, 0.5448], ["Ga", 0.8325, 0.4999, 0.5436], ["Ga", 0.9995, 0.8339, 0.5444], ["Ga", 0.0012, 0.3324, 0.5446], ["N", 0.0, 0.5, 0.5309], ["N", 0.1667, 0.8333, 0.5309], ["N", 0.0, 0.0, 0.5309], ["N", 0.1667, 0.3333, 0.5309], ["N", 0.3333, 0.6667, 0.5309], ["N", 0.3333, 0.1667, 0.5309], ["N", 0.5, 0.5, 0.5309], ["N", 0.6667, 0.8333, 0.5309], ["N", 0.5, 0.0, 0.5309], ["N", 0.6667, 0.3333, 0.5309], ["N", 0.8333, 0.6667, 0.5309], ["N", 0.8333, 0.1667, 0.5309], ["Ga", 0.0, 0.5, 0.4891], ["Ga", 0.1667, 0.8333, 0.4891], ["Ga", 0.0, 0.0, 0.4891], ["Ga", 0.1667, 0.3333, 0.4891], ["Ga", 0.3333, 0.6667, 0.4891], ["Ga", 0.3333, 0.1667, 0.4891], ["Ga", 0.5, 0.5, 0.4891], ["Ga", 0.6667, 0.8333, 0.4891], ["Ga", 0.5, 0.0, 0.4891], ["Ga", 0.6667, 0.3333, 0.4891], ["Ga", 0.8333, 0.6667, 0.4891], ["Ga", 0.8333, 0.1667, 0.4891], ["N", 0.1667, 0.6667, 0.4754], ["N", 0.3333, 1.0, 0.4754], ["N", 0.1667, 0.1667, 0.4754], ["N", 0.3333, 0.5, 0.4754], ["N", 0.5, 0.8333, 0.4754], ["N", 0.5, 0.3333, 0.4754], ["N", 0.6667, 0.6667, 0.4754], ["N", 0.8333, 1.0, 0.4754], ["N", 0.6667, 0.1667, 0.4754], ["N", 0.8333, 0.5, 0.4754], ["N", 0.0, 0.8333, 0.4754], ["N", 1.0, 0.3333, 0.4754], ["Ga", 0.1667, 0.6667, 0.4335], ["Ga", 0.3333, 1.0, 0.4335], ["Ga", 0.1667, 0.1667, 0.4335], ["Ga", 0.3333, 0.5, 0.4335], ["Ga", 0.5, 0.8333, 0.4335], ["Ga", 0.5, 0.3333, 0.4335], ["Ga", 0.6667, 0.6667, 0.4335], ["Ga", 0.8333, 1.0, 0.4335], ["Ga", 0.6667, 0.1667, 0.4335], ["Ga", 0.8333, 0.5, 0.4335], ["Ga", 0.0, 0.8333, 0.4335], ["Ga", 1.0, 0.3333, 0.4335], ["N", 0.0, 0.5, 0.4198], ["N", 0.1667, 0.8333, 0.4198], ["N", 0.0, 0.0, 0.4198], ["N", 0.1667, 0.3333, 0.4198], ["N", 0.3333, 0.6667, 0.4198], ["N", 0.3333, 0.1667, 0.4198], ["N", 0.5, 0.5, 0.4198], ["N", 0.6667, 0.8333, 0.4198], ["N", 0.5, 0.0, 0.4198], ["N", 0.6667, 0.3333, 0.4198], ["N", 0.8333, 0.6667, 0.4198], ["N", 0.8333, 0.1667, 0.4198], ["Ga", 0.0, 0.5, 0.378], ["Ga", 0.1667, 0.8333, 0.378], ["Ga", 0.0, 0.0, 0.378], ["Ga", 0.1667, 0.3333, 0.378], ["Ga", 0.3333, 0.6667, 0.378], ["Ga", 0.3333, 0.1667, 0.378], ["Ga", 0.5, 0.5, 0.378], ["Ga", 0.6667, 0.8333, 0.378], ["Ga", 0.5, 0.0, 0.378], ["Ga", 0.6667, 0.3333, 0.378], ["Ga", 0.8333, 0.6667, 0.378], ["Ga", 0.8333, 0.1667, 0.378], ["N", 0.1667, 0.6667, 0.3643], ["N", 0.3333, 1.0, 0.3643], ["N", 0.1667, 0.1667, 0.3643], ["N", 0.3333, 0.5, 0.3643], ["N", 0.5, 0.8333, 0.3643], ["N", 0.5, 0.3333, 0.3643], ["N", 0.6667, 0.6667, 0.3643], ["N", 0.8333, 1.0, 0.3643], ["N", 0.6667, 0.1667, 0.3643], ["N", 0.8333, 0.5, 0.3643], ["N", 0.0, 0.8333, 0.3643], ["N", 1.0, 0.3333, 0.3643], ["H", 0.3333, 1.0, 0.3424], ["H", 0.1667, 0.1667, 0.3424], ["H", 0.3333, 0.5, 0.3424], ["H", 0.5, 0.8333, 0.3424], ["H", 0.6667, 0.6667, 0.3424], ["H", 0.6667, 0.1667, 0.3424], ["H", 0.8333, 0.5, 0.3424], ["H", 0.0, 0.8333, 0.3424], ["H", 1.0, 0.3333, 0.3424], ["Ga", 0.0004, 0.5027, 0.9982], ["Ga", 0.1688, 0.8323, 0.0027], ["Ga", 0.0011, 0.9995, 0.0081], ["Ga", 0.1641, 0.3321, 0.9968], ["Ga", 0.332, 0.6683, 0.0046], ["Ga", 0.3324, 0.1653, 0.9976], ["Ga", 0.4965, 0.4968, 0.9981], ["Ga", 0.671, 0.839, 0.9995], ["Ga", 0.4951, 0.9936, 0.9996], ["Ga", 0.661, 0.3255, 0.9949], ["Ga", 0.8277, 0.6648, 0.9945], ["Ga", 0.8302, 0.1671, 0.0045], ["N", 0.1622, 0.6641, 0.0159], ["N", 0.3337, 0.0027, 0.014], ["N", 0.1678, 0.1679, 0.0138], ["N", 0.3303, 0.4978, 0.0136], ["N", 0.5054, 0.8359, 0.0146], ["N", 0.4996, 0.3311, 0.0127], ["N", 0.6642, 0.6678, 0.0117], ["N", 0.8349, 0.0007, 0.0158], ["N", 0.6594, 0.1627, 0.0137], ["N", 0.8284, 0.4976, 0.0112], ["N", 0.9971, 0.8292, 0.0131], ["N", 0.0016, 0.3351, 0.0131], ["Ga", 0.1649, 0.6651, 0.0566], ["Ga", 0.3344, 0.0019, 0.0555], ["Ga", 0.1698, 0.1697, 0.0558], ["Ga", 0.3335, 0.4988, 0.0552], ["Ga", 0.5017, 0.8348, 0.056], ["Ga", 0.5012, 0.3332, 0.0542], ["Ga", 0.6662, 0.666, 0.0541], ["Ga", 0.8318, 0.9996, 0.0572], ["Ga", 0.664, 0.1672, 0.0553], ["Ga", 0.8318, 0.4991, 0.0534], ["Ga", 0.9986, 0.8297, 0.0558], ["Ga", 0.0024, 0.3357, 0.055], ["N", 0.0, 0.5, 0.0692], ["N", 0.1667, 0.8333, 0.0692], ["N", 0.0, 0.0, 0.0692], ["N", 0.1667, 0.3333, 0.0692], ["N", 0.3333, 0.6667, 0.0692], ["N", 0.3333, 0.1667, 0.0692], ["N", 0.5, 0.5, 0.0692], ["N", 0.6667, 0.8333, 0.0692], ["N", 0.5, 0.0, 0.0692], ["N", 0.6667, 0.3333, 0.0692], ["N", 0.8333, 0.6667, 0.0692], ["N", 0.8333, 0.1667, 0.0692], ["Ga", 0.0, 0.5, 0.1111], ["Ga", 0.1667, 0.8333, 0.1111], ["Ga", 0.0, 0.0, 0.1111], ["Ga", 0.1667, 0.3333, 0.1111], ["Ga", 0.3333, 0.6667, 0.1111], ["Ga", 0.3333, 0.1667, 0.1111], ["Ga", 0.5, 0.5, 0.1111], ["Ga", 0.6667, 0.8333, 0.1111], ["Ga", 0.5, 0.0, 0.1111], ["Ga", 0.6667, 0.3333, 0.1111], ["Ga", 0.8333, 0.6667, 0.1111], ["Ga", 0.8333, 0.1667, 0.1111], ["N", 0.1667, 0.6667, 0.1248], ["N", 0.3333, 1.0, 0.1248], ["N", 0.1667, 0.1667, 0.1248], ["N", 0.3333, 0.5, 0.1248], ["N", 0.5, 0.8333, 0.1248], ["N", 0.5, 0.3333, 0.1248], ["N", 0.6667, 0.6667, 0.1248], ["N", 0.8333, 1.0, 0.1248], ["N", 0.6667, 0.1667, 0.1248], ["N", 0.8333, 0.5, 0.1248], ["N", 0.0, 0.8333, 0.1248], ["N", 1.0, 0.3333, 0.1248], ["Ga", 0.1667, 0.6667, 0.1667], ["Ga", 0.3333, 1.0, 0.1667], ["Ga", 0.1667, 0.1667, 0.1667], ["Ga", 0.3333, 0.5, 0.1667], ["Ga", 0.5, 0.8333, 0.1667], ["Ga", 0.5, 0.3333, 0.1667], ["Ga", 0.6667, 0.6667, 0.1667], ["Ga", 0.8333, 1.0, 0.1667], ["Ga", 0.6667, 0.1667, 0.1667], ["Ga", 0.8333, 0.5, 0.1667], ["Ga", 0.0, 0.8333, 0.1667], ["Ga", 1.0, 0.3333, 0.1667], ["N", 0.0, 0.5, 0.1804], ["N", 0.1667, 0.8333, 0.1804], ["N", 0.0, 0.0, 0.1804], ["N", 0.1667, 0.3333, 0.1804], ["N", 0.3333, 0.6667, 0.1804], ["N", 0.3333, 0.1667, 0.1804], ["N", 0.5, 0.5, 0.1804], ["N", 0.6667, 0.8333, 0.1804], ["N", 0.5, 0.0, 0.1804], ["N", 0.6667, 0.3333, 0.1804], ["N", 0.8333, 0.6667, 0.1804], ["N", 0.8333, 0.1667, 0.1804], ["Ga", 0.0, 0.5, 0.2222], ["Ga", 0.1667, 0.8333, 0.2222], ["Ga", 0.0, 0.0, 0.2222], ["Ga", 0.1667, 0.3333, 0.2222], ["Ga", 0.3333, 0.6667, 0.2222], ["Ga", 0.3333, 0.1667, 0.2222], ["Ga", 0.5, 0.5, 0.2222], ["Ga", 0.6667, 0.8333, 0.2222], ["Ga", 0.5, 0.0, 0.2222], ["Ga", 0.6667, 0.3333, 0.2222], ["Ga", 0.8333, 0.6667, 0.2222], ["Ga", 0.8333, 0.1667, 0.2222], ["N", 0.1667, 0.6667, 0.2359], ["N", 0.3333, 1.0, 0.2359], ["N", 0.1667, 0.1667, 0.2359], ["N", 0.3333, 0.5, 0.2359], ["N", 0.5, 0.8333, 0.2359], ["N", 0.5, 0.3333, 0.2359], ["N", 0.6667, 0.6667, 0.2359], ["N", 0.8333, 1.0, 0.2359], ["N", 0.6667, 0.1667, 0.2359], ["N", 0.8333, 0.5, 0.2359], ["N", 0.0, 0.8333, 0.2359], ["N", 1.0, 0.3333, 0.2359], ["H", 0.3333, 1.0, 0.2577], ["H", 0.1667, 0.1667, 0.2577], ["H", 0.3333, 0.5, 0.2577], ["H", 0.5, 0.8333, 0.2577], ["H", 0.6667, 0.6667, 0.2577], ["H", 0.6667, 0.1667, 0.2577], ["H", 0.8333, 0.5, 0.2577], ["H", 0.0, 0.8333, 0.2577], ["H", 1.0, 0.3333, 0.2577], ["O", 0.7778, 0.2364, 0.8901], ["O", 0.8439, 0.2049, 0.6391], ["Y", 0.285, 0.7562, 0.8202], ["O", 0.7746, 0.1228, 0.8337], ["N", 0.7151, 0.0746, 0.7396], ["Y", 0.8972, 0.1365, 0.8768], ["B", 0.2998, 0.9799, 0.8656], ["O", 0.8671, 0.6509, 0.8537], ["N", 0.4077, 0.3904, 0.7576], ["O", 0.1179, 0.2178, 0.8828], ["Y", 0.4014, 0.7925, 0.8843], ["N", 0.6928, 0.7717, 0.6899], ["O", 0.2405, 0.0679, 0.7089], ["N", 0.2098, 0.9097, 0.8446], ["Y", 0.0661, 0.4792, 0.7762], ["Y", 0.1147, 0.1252, 0.9232], ["B", 0.8112, 0.04, 0.951], ["B", 0.6921, 0.4958, 0.6421], ["O", 0.7265, 0.9021, 0.9613], ["O", 0.2806, 0.151, 0.6404], ["O", 0.9487, 0.5246, 0.6881], ["O", 0.5104, 0.9072, 0.8441], ["O", 0.8376, 0.7429, 0.7686], ["O", 0.1943, 0.8243, 0.9642], ["O", 0.9493, 0.4915, 0.7378], ["N", 0.4021, 0.0422, 0.8858], ["B", 0.594, 0.6778, 0.7119], ["N", 0.4412, 0.8379, 0.7803], ["Y", 0.6793, 0.8521, 0.8348], ["N", 0.8356, 0.287, 0.7031], ["Y", 0.2524, 0.436, 0.8515], ["N", 0.832, 0.6247, 0.6407], ["Y", 0.8039, 0.9146, 0.7411], ["O", 0.474, 0.0415, 0.637], ["B", 0.6731, 0.8579, 0.669], ["N", 0.1699, 0.2997, 0.6426], ["Y", 0.1786, 0.1732, 0.7438], ["O", 0.2812, 0.7719, 0.9235], ["O", 0.5689, 0.5032, 0.6394], ["Y", 0.0117, 0.3744, 0.6637], ["O", 0.5468, 0.1689, 0.8083], ["B", 0.51, 0.6163, 0.8907], ["O", 0.1026, 0.694, 0.7932], ["Y", 0.9896, 0.8684, 0.8608], ["B", 0.338, 0.7185, 0.6614], ["B", 0.1072, 0.9568, 0.7079], ["N", 0.9377, 0.9341, 0.8198], ["Y", 0.3094, 0.9907, 0.6715], ["N", 0.5212, 0.5322, 0.7099], ["O", 0.0856, 0.7726, 0.6375], ["Y", 0.5013, 0.9161, 0.7167], ["O", 0.9873, 0.3342, 0.8435], ["O", 0.8169, 0.1509, 0.9656], ["Y", 0.0749, 0.8825, 0.7896], ["Y", 0.8921, 0.4747, 0.8653], ["O", 0.5175, 0.6638, 0.8608], ["O", 0.0915, 0.8363, 0.6932], ["O", 0.6349, 0.9531, 0.6759], ["O", 0.9841, 0.0424, 0.7719], ["B", 0.9035, 0.4359, 0.7112], ["O", 0.4982, 0.0871, 0.6961], ["N", 0.3473, 0.6347, 0.6419], ["O", 0.6246, 0.585, 0.8957], ["Y", 0.4218, 0.2647, 0.7954], ["B", 0.8858, 0.2515, 0.8235], ["Y", 0.5912, 0.1471, 0.8538], ["B", 0.74, 0.6933, 0.7875], ["Y", 0.4313, 0.5985, 0.7753], ["O", 0.2996, 0.8594, 0.7408], ["N", 0.9862, 0.9599, 0.7158], ["N", 0.6506, 0.2943, 0.9537], ["N", 0.3251, 0.7895, 0.6826], ["O", 0.9967, 0.5263, 0.6349], ["N", 0.8878, 0.0654, 0.9253], ["Y", 0.6213, 0.5274, 0.8482], ["Y", 0.7749, 0.8219, 0.9194], ["O", 0.0326, 0.0327, 0.6405], ["O", 0.2453, 0.0842, 0.7792], ["O", 0.721, 0.8514, 0.6413], ["N", 0.3199, 0.182, 0.9558], ["O", 0.7596, 0.9496, 0.7905], ["Y", 0.3278, 0.5453, 0.937], ["B", 0.3128, 0.8083, 0.9533], ["O", 0.368, 0.4954, 0.8944], ["N", 0.8254, 0.6794, 0.9544], ["O", 0.1697, 0.4802, 0.6981], ["O", 0.1128, 0.3497, 0.7434], ["B", 0.1848, 0.3943, 0.7181], ["N", 0.2804, 0.3479, 0.7099], ["Y", 0.9021, 0.8351, 0.6711], ["O", 0.5285, 0.7263, 0.9118], ["B", 0.9732, 0.6367, 0.6403], ["O", 0.2287, 0.6294, 0.8616], ["O", 0.8821, 0.2881, 0.7963], ["O", 0.8033, 0.9046, 0.874], ["B", 0.1591, 0.1641, 0.6428], ["O", 0.2637, 0.6381, 0.7515], ["O", 0.0149, 0.8878, 0.91], ["B", 0.4129, 0.4242, 0.7277], ["Y", 0.1426, 0.6742, 0.7136], ["Y", 0.6629, 0.4887, 0.9337], ["O", 0.3307, 0.6981, 0.9663], ["Y", 0.6559, 0.1622, 0.6642], ["B", 0.7816, 0.1842, 0.723], ["O", 0.0078, 0.5058, 0.959], ["N", 0.4616, 0.4585, 0.958], ["O", 0.8757, 0.5129, 0.9099], ["O", 0.6791, 0.3698, 0.8536], ["B", 0.9009, 0.9858, 0.7958], ["Y", 0.0256, 0.7054, 0.9327], ["B", 0.3309, 0.3216, 0.9571], ["Y", 0.638, 0.0615, 0.7871], ["B", 0.3316, 0.7826, 0.7599], ["O", 0.4466, 0.9482, 0.9602], ["Y", 0.3795, 0.4686, 0.6698], ["Y", 0.4549, 0.1106, 0.9337], ["N", 0.6337, 0.6492, 0.8053], ["Y", 0.8504, 0.3224, 0.9343], ["O", 0.6787, 0.3643, 0.6395], ["O", 0.4029, 0.3775, 0.8322], ["O", 0.2568, 0.5373, 0.8067], ["O", 0.5739, 0.7476, 0.7357], ["N", 0.1963, 0.3227, 0.9566]]}, "definitions": "The barrier for holes is the channel's valence edge less the insulator's, and that for electrons is the insulator's conduction edge less the channel's. By our own rule, the glass's valence edge passes over one filled level for every 20 anions, which in oxides usually puts it 0.2 to 0.7 eV under the highest, and with nitrogen can put it further. Its conduction edge passes over up to as many empty levels that are spread over fewer than ten atoms.", "run_times": ["r²SCAN and HSE06 on the channel's crystal (4 atoms): 11 s on 16 vCPUs (Intel Xeon).", "melt, quench and vibrations of the glass with PET-MAD, 6 runs (115 atoms): 1,959 to 2,576 s each on 4 vCPUs (AMD EPYC).", "r²SCAN relaxation of the glass in the DFT code, 6 runs (115 atoms): 217 to 849 s each on 16 vCPUs (Intel Xeon).", "levels of the glass in the DFT code, once with HSE06 and twice with dielectric-dependent PBE0, 6 runs (115 atoms): 375 to 1,295 s each on 16 vCPUs (Intel Xeon).", "melt and quench of the insulator on the channel with PET-MAD, 10 runs (291 atoms): 919 to 2,145 s each on 16 vCPUs (AMD EPYC).", "r²SCAN relaxation of the stack in the DFT code, 10 runs (381 atoms): 495 to 1,134 s each on 16 vCPUs (Intel Xeon)."]}